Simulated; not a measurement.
{"formula": "MgGa2Ge", "space_group": "P4/mmm", "property": "optical response and colour of a metal", "method": {"name": "r²SCAN", "program": "dft", "known_error": "In our tests on 21 metals, its reflectance near 633 nm missed the measured one by 4 percentage points in the median, but by 19 to 28 in copper, TiN and AuAl₂, and in an earlier test by 38 in VN."}, "notes": ["The spectrum is that of independent particles, without local fields or spin–orbit coupling. The free electrons' damping isn't calculated, but taken as 0.1 eV. The transitions between bands are smeared by 0.1 eV, and their lifetimes, which would smooth peaks and dips, are left out.", "A reflectance is a flat surface's at normal incidence, and the colour is that of its mirror reflection in daylight. They and ε are means over polarisations. The film is free-standing and has that mean ε, and the sunlight is AM1.5G. The sphere is far smaller than the wavelength, and a value for a range is a mean over photon energy. The dip is the lowest clear local minimum from 390 to 750 nm, and its place is only rough.", "The lowest plasmon is taken as the first energy at which ε₁ rises through zero with an ε₂ under 2, or under 5 if that zero is sharp. The strongest peak of energy loss can lie far higher. Over 8 eV ε₁ often grazes zero, so the plasmon can be many eV wide, and another zero could have counted. Its energy hasn't been tested against measurement."], "structure": {"cell": {"a": 4.043, "c": 4.42}, "sites": [["Mg", "1a", 0, 0, 0], ["Ga", "2e", 0, 0.5, 0.5], ["Ge", "1c", 0.5, 0.5, 0]], "relaxed_in": "r²SCAN", "starting_structure": "a calculated one from the Alexandria database"}, "values": {"unscreened_plasma_energy_of_free_electrons_eV": 10.24, "least_unscreened_plasma_energy_over_polarisations_eV": 9.66, "polarisation_of_plasmon_and_onset": "along c", "lowest_plasmon_eV": 14.19, "interband_onset_eV": null, "reflectance_percent": {"450 nm": 79, "550 nm": 84, "633 nm": 85, "650 nm": 86}, "permittivity_at_633_nm": {"ε1": -36, "ε2": 22}, "dip_in_reflectance": {"wavelength_nm": 470, "reflectance_percent": 79}, "interband_ε2": {"0.5 eV": 74, "0.75 eV": 58, "1 eV": 59, "1.25 eV": 53, "1.5 eV": 33, "2 eV": 20, "3 eV": 13, "5 eV": 2.9}, "plasmonic_quality_−ε1/ε2_at_633_nm": 1.7, "colour_CIELAB": {"L*": 93, "a*": 0, "b*": 3, "C*": 3}, "sunlight_absorbed_by_an_opaque_piece_percent": 14, "daylight_through_a_10_nm_film_percent": 13, "width_of_hyperbolic_range_eV": 0.0, "absorption_of_a_small_sphere_in_water_um2_per_um3": {"400 to 700 nm": 5.8, "700 to 1350 nm": 1.1}, "mean_interband_ε2_from_800_to_2500_nm": 55}, "ground_state": {"method": "r²SCAN", "program": "dft", "energy_above_hull_meV_per_atom": 171, "magnetic_order": "none"}, "notes_on_the_results": {"notes": ["The free electrons' plasma energy is 10.24 eV (9.7 across c and 11.3 along c). The plasmon is given for light polarised along c, where the crystal conducts best. With the transitions between bands, the lowest plasmon lies at 14.19 eV, where that polarisation's ε₁ rises through zero and ε₂, with the free electrons' part, is 0.08.", "For light polarised along c, the ε₂ of the transitions between bands is already over 1 at 0.3 eV, the lowest energy that is looked at, so no onset is given. A clear window, in which it stays under 1 just above the plasmon, is looked for only where the plasmon lies under 5 eV.", "At 633 nm, depending on the polarisation, it reflects 82% across c and 91% along c, a contrast of 9 points.", "The absorption of a small sphere of it in water has no strong, clear peak between 0.5 and 5 eV, but rises to 45 μm² per μm³ by 5 eV. The sphere's plasmon needs ε₁ near −3.5 and a small ε₂."]}, "run_times": {"this_property": ["r²SCAN single point with independent-particle optics (4 atoms, 810 k-points, 405-point k-mesh for the optics, 49 bands, k·p interpolation between the k-points): 52 s on 4 vCPUs (Intel Xeon)."]}}